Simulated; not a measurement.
{"material": "amorphous Si₆₀Al₄₀ oxynitride with 31% N", "family": "silicate glasses and oxynitrides", "design": {"base": "Si", "second": "Al", "second_percent": 40, "third": null, "third_percent": 0, "fourth": null, "fourth_percent": 0, "nitrogen": 31}, "nominal_atomic_percent": {"Al": 15.63, "N": 18.88, "O": 42.03, "Si": 23.45}, "method": "The learned potential PET-MAD-S 1.6 cooled 6 melts of about 99 atoms (starting temperature 3900 to 4300 K) at 86 to 95 K/ps, with its pressure corrected to DFT's, to 45% of their starting temperature, and then to 300 K in a few ps. r²SCAN+rVV10 then relaxed each glass's atoms and volume at 0 K. Springs kept the hot anions from pairing. So fast a quench leaves more disorder than a real glass has, and the composition may really crystallise or unmix. VASP then calculated the cells in r²SCAN+rVV10 at one k-point, without spin. A learned potential proposes how the ions follow a strain or a field, and directions in which it slides are pinned. That can leave one cell's modulus a fifth too high. The moduli are Voigt's averages, an upper bound. Neighbours are counted within 1.32 times the cation's usual distance to its three nearest anions, and their means are over the cations. The mean bond length averages each kind of bond's median. The formation energy is from the elements' crystals and molecules, with no correction. The electrons' responses are plain r²SCAN's. The spectrum is of independent electrons on a finer mesh, with the empty bands raised by HSE06's shift. Tauc's line is fitted where α is 30,000 to 200,000 per cm, and no gap is given where it ends well below the cells' lowest transitions. The index is at 633 nm, from ε∞ in a finite field, with that spectrum's dispersion.", "check_against_measurements": {"summary": "Against measurements on dense films and bulk glasses of oxides and oxynitrides, this method's mean error, and its root-mean-square error in a change, were: density 1% low and 5% (45 cases); Young's modulus 18% low and 21% (29 cases); index 1% high and 3% (34 cases); dielectric constant κ 3% low and 37% (76 cases); Tauc gap 13% low and 23% (31 cases, and 1 with no value). Over amorphous materials of all sorts, they were 1% high and 2% for 50 bond lengths, and 1% high and 13% for 53 coordination numbers. No formation energy or thermal conductivity was compared.", "properties": {"density": {"bar": "met", "least_change_taken_as_resolved": "12%"}, "Young's modulus": {"bar": "missed, with an error in a change of 21% (23% among films), against a bar of 11% and 64% for predicting no change", "least_change_taken_as_resolved": "26%"}, "refractive index": {"bar": "missed, with an error in a change of 4.1% among films, against a bar of 3.5% and 19% for predicting no change", "least_change_taken_as_resolved": "7%"}, "dielectric constant κ": {"bar": "missed, with an error in a change of 37% (45% among films), against a bar of 15% and 90% for predicting no change", "least_change_taken_as_resolved": "57%"}, "Tauc gap": {"bar": "missed, with an error in a change of 23%, against a bar of 9% and 39% for predicting no change", "least_change_taken_as_resolved": "26%"}, "mean bond length": {"bar": "missed, with an error in a change of 2.7% among films, against a bar of 2% and 22% for predicting no change", "least_change_taken_as_resolved": "4%"}, "mean coordination number": {"bar": "missed, with an error in a change of 13% (15% among films), against a bar of 10% and 69% for predicting no change", "least_change_taken_as_resolved": "17%"}}}, "density_g_per_cm3": {"mean": 2.855, "standard_error": 0.041, "cells": 6}, "youngs_modulus_gpa": {"mean": 148.25, "standard_error": 7.498, "cells": 6}, "refractive_index": {"mean": 1.733, "standard_error": 0.01, "cells": 4}, "static_dielectric_constant": {"mean": 7.019, "standard_error": 0.305, "cells": 4}, "tauc_gap_ev": {"mean": 5.347, "standard_error": 0.113, "cells": 4}, "mean_coordination": {"mean": 4.129, "standard_error": 0.015, "cells": 6}, "mean_bond_length_angstrom": {"mean": 1.739, "standard_error": 0.003, "cells": 6}, "formation_energy_ev_per_atom": {"mean": -2.385, "standard_error": 0.013, "cells": 6}, "neighbours": {"Al": {"N": {"number": 1.398, "median_distance_angstrom": 1.873}, "O": {"number": 2.903, "median_distance_angstrom": 1.819}}, "N": {"Al": {"number": 1.15, "median_distance_angstrom": 1.873}, "Si": {"number": 2.018, "median_distance_angstrom": 1.717}}, "O": {"Al": {"number": 1.08, "median_distance_angstrom": 1.819}, "Si": {"number": 1.336, "median_distance_angstrom": 1.639}}, "Si": {"N": {"number": 1.629, "median_distance_angstrom": 1.717}, "O": {"number": 2.386, "median_distance_angstrom": 1.639}}}, "spectrum": {"note": "Near and below the gap it includes the defect states that so fast a quench leaves.", "photon_energy_ev": [4.3, 4.8, 5.3, 5.8, 6.3, 6.8, 7.3, 7.8, 8.3], "epsilon_2": [0.002, 0.014, 0.042, 0.109, 0.217, 0.377, 0.665, 1.016, 1.431]}, "notes_on_the_results": {"remarks": ["HSE06's highest filled and lowest empty levels at Γ, which may be a defect's, lie 4.19, 4.96, 4.22, 4.53 eV apart in the cells. It puts the six levels on each side of the gap 0.97 eV further apart, on average, than r²SCAN does.", "Tauc's line is fitted to the cells' mean r²SCAN spectrum of independent electrons, raised by that much, where α is 30,000 to 200,000 cm⁻¹. α first reaches 10,000 cm⁻¹ at 5.50 eV and 100,000 cm⁻¹ at 7.15 eV.", "The cells' own indices are 1.723, 1.746, 1.708, 1.754, and those cells' mean density is 2.875 g/cm³."]}, "run_times": ["melt and quench on the learned potential PET-MAD-S 1.6 (with VASP's single points, to correct its pressure), 6 runs (97 to 102 atoms): 4,289 to 6,555 s each on 4 vCPUs (AMD EPYC).", "r²SCAN+rVV10 relaxation in VASP, 6 runs (97 to 102 atoms): 188 to 352 s each on 16 vCPUs (AMD EPYC).", "r²SCAN response to a field in VASP, 4 runs (97 to 100 atoms): 546 to 1,167 s each on 16 vCPUs (AMD EPYC, Intel Xeon).", "r²SCAN+rVV10 force constants in VASP, 4 runs (97 to 100 atoms): 307 to 360 s each on 16 vCPUs (AMD EPYC, Intel Xeon).", "r²SCAN+rVV10 elastic constants in VASP, 6 runs (97 to 102 atoms): 430 to 936 s each on 16 vCPUs (AMD EPYC, Intel Xeon).", "HSE06 levels in VASP, 4 runs (97 to 100 atoms): 88 to 145 s each on 16 vCPUs (AMD EPYC).", "r²SCAN optical spectrum in VASP, 4 runs (97 to 100 atoms): 274 to 491 s each on 16 vCPUs (AMD EPYC, Intel Xeon)."]}